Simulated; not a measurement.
{"formula": "CaPtAgAl5", "space_group": "Imm2", "property": "electric field gradients and quadrupole couplings", "method": {"name": "r²SCAN", "program": "dft", "known_error": "These runs use's own PAW data, which differ from the ground state's."}, "notes": ["The gradients are for atoms at rest. Vzz is the tensor's principal value of largest size. A coupling is the size of eQVzz/h, for the isotope's tabulated quadrupole moment Q (Stone, IAEA, INDC(NDS)-0833, 2021). A site's number counts its element's sites in the structure's order.", "Spin–orbit coupling is left out, which can move the gradients at and beside Pt. In our tests it moved some heavy elements' by next to nothing, and Bi's in Bi₂Se₃ by over half.", "At Ca, Ag, Al1, Al2 and Al3, a coarser mesh of k-points may change the gradient by up to a quarter, or by 0.04 × 10²¹ V/m² where it is small.", "We haven't compared a gradient at Pt with measurement, so the known error doesn't cover it."], "caution": "Some of these results are doubtful; see the notes after them.", "structure": {"cell": {"a": 4.041, "b": 7.476, "c": 9.853}, "sites": [["Ca", "2a", 0, 0, 0], ["Pt", "2b", 0, 0.5, 0.2503], ["Ag", "2b", 0, 0.5, 0.7497], ["Al", "2b", 0, 0.5, 1.0036], ["Al", "4d", 0, 0.1948, 0.3602], ["Al", "4d", 0, 0.1812, 0.6565]], "relaxed_in": "r²SCAN", "starting_structure": "a guess, made by putting other elements into a known structure and scaling its cell"}, "values": {"sites": {"Ca": {"Vzz_1e21_V_per_m2": 3.18, "asymmetry": 0.09, "isotope": "43Ca", "quadrupole_coupling_size_MHz": 3.13, "highest_NQR_line_MHz": 0.671}, "Pt": {"Vzz_1e21_V_per_m2": 1.61, "asymmetry": 0.87, "Vzz_axis": "along a"}, "Ag": {"Vzz_1e21_V_per_m2": 2.13, "asymmetry": 0.15}, "Al1": {"Vzz_1e21_V_per_m2": -3.54, "asymmetry": 0.4, "isotope": "27Al", "quadrupole_coupling_size_MHz": 12.6, "highest_NQR_line_MHz": 3.66}, "Al2": {"Vzz_1e21_V_per_m2": -1.98, "asymmetry": 0.05, "isotope": "27Al", "quadrupole_coupling_size_MHz": 7.02, "highest_NQR_line_MHz": 2.1}, "Al3": {"Vzz_1e21_V_per_m2": -1.6, "asymmetry": 1.0, "isotope": "27Al", "quadrupole_coupling_size_MHz": 5.66, "highest_NQR_line_MHz": 1.5}}}, "ground_state": {"method": "r²SCAN", "program": "dft", "energy_above_hull_meV_per_atom": 57, "magnetic_order": "none"}, "notes_on_the_results": {"notes": ["At Pt, a coarser mesh of k-points changes the gradient by 23%.", "By Löwdin's projections in the DFT code, Pt's d orbitals hold 9.05 electrons, and dxy + dx²−y² − (dxz + dyz)/2 − dz² is −0.01, with z along the axis of Vzz. These counts move charge from anions to cations, so they compare only between sites with like neighbours, and to about 0.03 electron. A positive imbalance makes Vzz more positive, but uneven p orbitals, which aren't counted, often outweigh it.", "The gradient at Pt is what is left of large parts that cancel.", "Where the asymmetry is near 1, Vzz's sign and axis say little."]}, "run_times": {"this_property": ["r²SCAN single point with electric field gradients (8 atoms, 2,880 k-points): 93 s on 4 vCPUs (Intel Xeon).", "r²SCAN single point with electric field gradients on a coarser k-mesh as a check (8 atoms, 1,536 k-points): 95 s on 4 vCPUs (Intel Xeon).", "r²SCAN single point (8 atoms, 576 k-points): 27 s on 4 vCPUs (AMD EPYC).", "Together these used 14 vCPU-minutes."]}}